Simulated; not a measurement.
{"formula": "ScFe2Si2", "space_group": "Pbcm", "property": "electronic permittivity and Born charges", "method": {"name": "HSE06 perturbation theory, with the ions held, on the structure from r²SCAN, in its magnetic order", "program": "dft", "known_error": "In our tests of HSE06 on 15 magnetic insulators, beside four in which it gave no value or didn't finish, the electronic permittivity was typically 6% from the measured one, and no crystal's mean error was much over 10%, except in two compounds of Eu, whose values were 20 and 51% too high."}, "notes": ["The structure's stability wasn't tested in HSE06.", "The remaining notes are on the crystal's structure and ground state.", "r²SCAN can choose the wrong magnetic order, or give one to a crystal that really has none."], "caution": "Some of these results are doubtful; see the notes after them.", "structure": {"cell": {"a": 7.457, "b": 7.073, "c": 4.99}, "sites": [["Sc", "4d", 0.2458, 0.0954, 0.25], ["Fe", "4c", 0.6154, 0.25, 0], ["Fe", "4d", 0.114, 0.4883, 0.25], ["Si", "4c", 0.9501, 0.25, 0], ["Si", "4d", 0.4148, 0.4498, 0.25]], "relaxed_in": "r²SCAN", "starting_structure": "a measured one from the Crystallography Open Database"}, "values": {"electronic_permittivity": null, "refractive_index": null, "principal_refractive_indices": null, "birefringence": null, "reflectance_below_the_gap": null, "electronic_polarisability_Å3_per_formula_unit": null, "electronic_permittivity_tensor": null, "born_charges_e": null}, "ground_state": {"method": "r²SCAN", "program": "dft", "energy_above_hull_meV_per_atom": 0, "magnetic_order": "antiferromagnetic"}, "notes_on_the_results": {"notes": ["The numbers that follow are only as calculated, and are too unsure to count as results. The response to a field didn't converge with the k-points of our usual mesh, and a run on a finer one gave no result.", "Electronic permittivity ε∞, with the ions held: 42.61 along a, 44.91 along b and 55.88 along c, with a mean of 47.80. Well below the gap and above the vibrations, the mean gives a refractive index of 6.914, and the birefringence is 0.948.", "Born charges in e, as means over directions: Sc +4.13 (principal values +3.14, +4.43 and +4.82), Fe1 −2.10 (principal values −3.12, −2.55 and −0.64), Fe2 −7.22 (principal values −9.16, −6.48 and −6.00), Si1 +3.94 (principal values +2.74, +3.85 and +5.23), Si2 +1.25 (principal values +0.90, +1.22 and +1.63).", "Where the gap without exact exchange is narrow or closed, as it is here, HSE06's electronic permittivity can be far off.", "The remaining notes are on the crystal's structure and ground state.", "Calculated moments can open a gap as narrow as this crystal's in one that is really a metal, as r²SCAN's do in TaSe₂, though a real gap may also be wider."]}, "run_times": {"this_property": ["HSE06 single point (20 atoms, 45 k-points, spin-polarised): 94 s on 16 vCPUs (AMD EPYC).", "HSE06 DFPT permittivity and Born charges with their ground state (20 atoms, 45 k-points, spin-polarised): 2.3 h on 32 vCPUs (AMD EPYC).", "PBEsol+U single point, 17 runs (20 atoms, spin-polarised): from 22 s (24 k-points, light settings) to 92 s (144 k-points) on 4 vCPUs (AMD EPYC), summing to 14 min.", "PBEsol+U search for the lowest filling of the orbitals, 2 runs (20 atoms, 12 k-points, spin-polarised, light settings): 24 to 91 s each on 4 vCPUs (AMD EPYC).", "PBEsol+U single point with band energies, 3 runs (20 atoms, 144 k-points, spin-polarised): from 37 s (bands at 14 k-points) to 68 s (bands at 111 k-points) on 16 vCPUs (AMD EPYC), summing to 2.5 min.", "HSE06 DFPT permittivity and Born charges with their ground state, unfinished (20 atoms, 128 k-points, spin-polarised): 10 h on 32 vCPUs (AMD EPYC).", "Together these used 394 vCPU-hours."]}}